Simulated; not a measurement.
{"formula": "LaAlO3", "space_group": "R-3c", "property": "point defect", "of": {"defect": "Al on La's site"}, "method": {"name": "DD-RSH-CAM supercell at one k-point, with the atoms relaxed from where r²SCAN left them after a search in PBEsol, and corrected for its size, with r²SCAN's changes of energy in a larger supercell of 200 atoms", "program": "VASP 6.6.1, with our DFT code for the band gap and the permittivities, and pydefect 0.10.1 for the correction", "known_error": "This sort of defect wasn't checked systematically, but donors' levels deeper than 0.1 eV were 0.4 eV from measured ones on average, and anion vacancies' 0.2 eV; those tests had no larger supercell and no relaxation in the hybrid."}, "notes": ["Charges from +2 to −2 were calculated, in a supercell of 80 atoms whose images lie 10.7 Å apart. There, at one mean-value k-point, away from Γ, VASP relaxed 26 defect structures with PBEsol, and then, with r²SCAN, the best at each charge that the defect held. A relaxation stops, often at its first step in the second functional, once it is predicted to gain under 4 meV more in the first or 8 meV in the second, and that gain is counted. One that runs out of steps may have up to 50 meV left. The size correction (after Kumagai and Oba) uses a static permittivity of 26 to 29 by axis.", "An electron that might trap itself beside it wasn't sought. This Al has its usual valence at a charge of 0, so at −2 the last electrons may be trapped on the host's atoms beside it. This Al has no valence electron left to give once the defect's charge is 0, so at +2 the further holes are on the host's atoms. Only the nearest neighbours are listed, so longer bonds may be left out.", "In our tests on nine oxides of Zn, Cd or main-group metals, DD-RSH-CAM's gap was always wider than the measured one, by 0.7 eV on average. So this gap may be too wide, and levels may lie nearer one edge or both than is given.", "The remaining notes are on the crystal's structure and ground state.", "The gap in r²SCAN is typically 20 to 30% too narrow, by our tests."], "caution": "Some of these results are doubtful; see the notes after them.", "values": {"host_band_gap_eV": 6.46, "stable_charges": null, "transition_levels": [{"charges": "+2/0", "above_valence_band_eV": null, "below_conduction_band_eV": null}, {"charges": "0/-2", "above_valence_band_eV": 5.68, "below_conduction_band_eV": 0.78}]}, "structure": {"cell": {"a": 5.368, "c": 13.11}, "sites": [["La", "6a", 0, 0, 0.25], ["Al", "6b", 0, 0, 0], ["O", "18e", 0.4704, 0, 0.25]], "relaxed_in": "r²SCAN", "starting_structure": "a measured one from the Crystallography Open Database"}, "ground_state": {"method": "r²SCAN", "program": "our DFT code", "energy_above_hull_meV_per_atom": 0, "magnetic_order": "none"}, "notes_on_the_results": {"notes": ["VASP then relaxed the perfect cell and six of the defect's structures in DD-RSH-CAM, on the same lattice. The perfect cell's atoms moved by up to 0.03 Å, which gained 0.04 eV, and the defect's structures were given the same moves beforehand. The valence-band top is the perfect cell's highest level, moved by r²SCAN's step from its k-point to the true top. The gap of 6.46 eV is DD-RSH-CAM's by our DFT code on r²SCAN's structure, plus the 0.12 eV by which relaxing widened it at the cell's k-point. DD-RSH-CAM's share of exact exchange falls from 100% at short range to 23% at long range, which is the inverse of the crystal's electronic permittivity, and is half way between at 0.3 Å.", "With r²SCAN, VASP also relaxed the states that are stable or nearly so in a larger supercell, of 200 atoms whose images lie 14.2 Å apart, and corrected them likewise. That changed their energies by −0.31 eV at +2, +0.13 eV at 0, +0.09 eV at −1 and −0.03 eV at −2. DD-RSH-CAM wasn't run in that cell, and its energies at those charges are given the same changes. A still larger cell might move a level by up to as much again, either way.", "Not every state passed its checks in the larger supercell: at a charge of +1, not every run there finished and came to rest (in the form with the hole trapped). So that cell gives no settled energy at a charge of +1. Any figure for that charge is only rough, and takes its change from the nearest states that passed, as +0.13 eV at +1. That leaves the list of stable charges and the level (+2/0) unsettled.", "As the Fermi level rises through the gap, the defect's charge seems to go from +2 to 0, then −2. (+2/0) isn't settled, and came out 1.43 eV above the valence-band top and 5.03 eV below the conduction-band bottom. It takes more than one electron at once, but the energy at a charge of +1 isn't settled, so a negative U isn't shown. (0/−2) lies 5.68 eV above the valence-band top and 0.78 eV below the conduction-band bottom. It takes more than one electron at once, but there the charge −1 lies 0.08 eV higher, so near that a negative U isn't shown.", "At a charge of 0, it has 5 O at 1.85 to 1.89 Å, where La had 12 O at 2.49 to 2.87 Å (of which 7 O are now 3.23 to 3.86 Å away), and lies 1.1 Å off the site. At a charge of −2, it has 7 O at 1.92 to 2.80 Å, where La had 12 O at 2.49 to 2.87 Å (of which 5 O are now 3.01 to 3.36 Å away), and lies 0.4 Å off the site. At a charge of +2, it has 7 O at 1.95 to 2.81 Å, where La had 12 O at 2.49 to 2.87 Å (of which 5 O are now 3.08 to 3.52 Å away), and lies 0.9 Å off the site, and one O atom has moved 1.5 Å towards the defect's site, and two O have formed a bond of 1.47 Å.", "The defect's own relaxation in DD-RSH-CAM gained 0.09 eV at +2, 0.09 eV at +1, 0.04 eV at 0, 0.03 eV at −1 and 0.02 eV at −2. With self-interaction taken out, the study in r²SCAN traps a hole 0.64 eV from the valence-band top, at a charge of +1. Methods can differ by half an eV or more on such a carrier, even on one structure.", "No figures are given for its capture of an electron at a charge of +2, since the larger supercell changed the energies of the two charges very unequally, but the atoms' relaxation between them was calculated only in the smaller one.", "Much of the conduction-band bottom lies on La, whose 4f levels r²SCAN misplaces, so the defect's levels are less sure than usual."]}, "run_times": {"this_property": ["Our DFT code, r²SCAN DFPT permittivity and Born charges with their ground state (10 atoms, 108 k-points, further k-points of its own for the field's response): 36 s on 4 vCPUs (Intel Xeon).", "Our DFT code, RPA@r²SCAN dielectric matrix at one q-point with its ground state (10 atoms, 4 k-points, 979 empty bands, 150 eV screening cutoff): 6 s on 16 vCPUs (Intel Xeon).", "Our DFT code, DD-RSH-CAM single point (10 atoms, 4×4×4 k-mesh): 28 s on 16 vCPUs (AMD EPYC).", "Our DFT code, DD-RSH-CAM's screened stand-in single point with band energies (10 atoms, 4×4×4 k-mesh, bands at 1 k-point): 19 s on 16 vCPUs (AMD EPYC).", "Our DFT code, r²SCAN single point (10 atoms, 108 k-points): 4 s on 4 vCPUs (AMD EPYC).", "Our DFT code, HSE06 single point with band energies (10 atoms, 4×4×4 k-mesh, bands at 1 k-point): 13 s on 16 vCPUs (AMD EPYC).", "Our DFT code, r²SCAN single point with band energies (10 atoms, 6×6×6 k-mesh, bands at 4 k-points): 5 s on 4 vCPUs (AMD EPYC).", "Our DFT code, r²SCAN DFPT Γ-point phonons, permittivity and Born charges with their ground state (10 atoms, 108 k-points, further k-points of its own for the field's response): 20 s on 16 vCPUs (Intel Xeon).", "pydefect, finite-size charge corrections, 44 runs: 2 to 4 s each on 4 vCPUs, summing to 1.9 min.", "Its runs, timed or not, include those on the perfect crystal, and the semilocal search for the defect's structures."]}}